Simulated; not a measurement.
{"formula": "TmSbO4", "space_group": "P2_1/c", "property": "refractive index and optical absorption", "method": {"name": "r²SCAN by independent particles, moved to HSE06's gap, without excitons, local fields, phonons or spin–orbit coupling", "program": "our DFT code", "known_error": "We have no test with 4f electrons held in the core, and in our tests on 54 other crystals with direct gaps over 1.2 eV, it missed the refractive index measured below the gap by 3% on average."}, "notes": ["If p, d or f levels of Sb form a band edge, spin–orbit coupling mixes them, which can shrink the spread between polarisations. The 4f electrons of Tm are held in the core, so every transition from or to them is missing, and the real crystal can absorb light below these onsets.", "The remaining notes are on the crystal's structure and ground state.", "Tm is calculated as trivalent, with its 4f electrons held in the core, so their moment and levels are left out. Its PAW file is pslibrary's, regenerated with an added f projector that was set by agreement with VASP.", "Tm's empty 4f level may really lie below the conduction band, and narrow the gap.", "The gap in r²SCAN is usually too narrow, unless a real 4f level lies inside it.", "The ground state's values with spin–orbit coupling are our DFT code's without it, plus the changes that VASP finds in r²SCAN, since our DFT code can't add it with our PAW files that hold 4f electrons in the core."], "structure": {"cell": {"a": 7.524, "b": 5.272, "c": 7.415, "beta": 98.38}, "sites": [["Tm", "4e", 0.1447, 0.2254, 0.3862], ["Sb", "4e", 0.3363, 0.7314, 0.1913], ["O", "4e", 0.1109, 0.5243, 0.1752], ["O", "4e", 0.1789, 0.0151, 0.1165], ["O", "4e", 0.3289, 0.6133, 0.9372], ["O", "4e", 0.4308, 0.0954, 0.8096]], "relaxed_in": "r²SCAN", "starting_structure": "a calculated one from the Materials Project"}, "values": {"refractive_index_at_long_wavelengths": 1.93, "electronic_permittivity": 3.74, "refractive_index_at_589_nm": 1.97, "refractive_index_at_589_nm_by_polarisation": {"at 32° from a": 1.94, "at 41° from c": 1.97, "along b": 1.98}, "birefringence_at_long_wavelengths": 0.044, "birefringence_at_589_nm": 0.045, "abbe_number": 42, "onset_of_direct_absorption_at_1_per_μm_eV": 4.49, "onset_above_band_gap_eV": 0.16, "onset_of_direct_absorption_at_10_per_μm_eV": 5.21, "direct_absorption_at_589_nm_per_μm": 0, "efficiency_of_an_ideal_solar_cell_0.5_μm_thick_by_direct_absorption_percent": 0.0}, "ground_state": {"method": "r²SCAN", "program": "our DFT code", "energy_above_hull_meV_per_atom": 0, "magnetic_order_without_4f_moments": "none"}, "notes_on_the_results": {"notes": ["Every transition is moved up by 1.03 eV, which makes the least direct gap 4.45 eV, as in HSE06. The band gap in HSE06 is 4.32 eV, and without phonons nothing is absorbed between the two.", "The transition across r²SCAN's least direct gap, at Γ, is allowed: its Kane energy 2|p|²/m is 1.33 eV, as a mean over polarisations. That is summed over the 2 transitions within about 0.03 eV of the lowest.", "Some polarisation reaches 1 per μm at 4.46 eV, and at 4.69 eV all of them do, a spread of 0.23 eV. The first polarisation lies at 38° from c and the last at 20° from a, 80° apart.", "Up to 11 eV, the mean ε₂, smoothed by 0.1 eV, has a peak of 2.2 at 6.7 eV.", "The onsets share the error of HSE06's gap. In our tests on crystals other than halides to which it gave 4 to 6 eV, HSE06 missed 14 measured band gaps by 0.4 eV on average, nearly always too narrow, and 28 edges of absorption by as much, either way."]}, "run_times": {"this_property": ["Our DFT code, HSE06 single point with band energies (24 atoms, 16 k-points, bands at 1 k-point): 36 s on 16 vCPUs (AMD EPYC).", "Our DFT code, r²SCAN single point with independent-particle optics (24 atoms, 54 k-points, 186 bands, k·p interpolation between the k-points): 2.8 min on 4 vCPUs (Intel Xeon).", "Our DFT code, r²SCAN single point with independent-particle optics (24 atoms, 54 k-points, 1 k-point for the optics, 57 empty bands): 33 s on 4 vCPUs (Intel Xeon).", "Together these used 23 vCPU-minutes."]}}